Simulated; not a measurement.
{"formula": "AgMn2S4", "space_group": "Fd-3m", "property": "electric field gradients and quadrupole couplings", "method": {"name": "r²SCAN", "program": "dft", "known_error": "In our tests on 74 crystals, none a known magnet or with a U, 83 quadrupole couplings lay typically 10% from the measured ones, but small ones can be far off, and in four salts with nearly degenerate d orbitals Fe's Mössbauer splittings were mostly 1.6 to 3 times too large."}, "notes": ["The gradients are for atoms at rest. Vzz is the tensor's principal value of largest size. A coupling is the size of eQVzz/h, for the isotope's tabulated quadrupole moment Q (Stone, IAEA, INDC(NDS)-0833, 2021).", "The gradients are those of the magnetic state, whose order, uneven filling of the orbitals or slight distortion can give a site a gradient or an asymmetry that the structure's symmetry forbids. Where it makes a site's atoms differ, the largest is given. An NQR line leaves out the hyperfine field of that order, which would split it.", "The remaining notes are on the crystal's structure and ground state.", "Without a U, r²SCAN can turn an insulating sulfide or selenide with moments into a metal, as r²SCAN did GaV₄S₈ in our tests, though most such metals had no gap in HSE06 either.", "r²SCAN can give a metal moments that are too large, or that the real one lacks, and can choose the wrong order."], "caution": "Some of these results are doubtful; see the notes after them.", "structure": {"origin_choice": 2, "cell": {"a": 10.205}, "sites": [["Ag", "8a", 0.125, 0.125, 0.125], ["Mn", "16d", 0.5, 0.5, 0.5], ["S", "32e", 0.2636, 0.2636, 0.2636]], "relaxed_in": "r²SCAN", "starting_structure": "a calculated one from the Alexandria database"}, "values": {"sites": {"Ag": {"Vzz_1e21_V_per_m2": 0.0}, "Mn": {"Vzz_1e21_V_per_m2": -1.13, "asymmetry": 0.0, "Vzz_axis": "along ⟨111⟩", "isotope": "55Mn", "quadrupole_coupling_size_MHz": 8.99, "highest_NQR_line_MHz": 2.7}, "S": {"Vzz_1e21_V_per_m2": 0.23, "asymmetry": 0.0, "isotope": "33S", "quadrupole_coupling_size_MHz": 0.385, "highest_NQR_line_MHz": 0.193}}}, "ground_state": {"method": "r²SCAN", "program": "dft", "energy_above_hull_meV_per_atom": 0, "magnetic_order": "ferromagnetic"}, "notes_on_the_results": {"notes": ["Among the atoms of Mn, Vzz lies along 4 different directions.", "By Löwdin's projections, Mn's d orbitals hold 5.33 electrons, and dxy + dx²−y² − (dxz + dyz)/2 − dz² is −0.02, with z along the axis of Vzz. These counts move charge from anions to cations, so they compare only between sites with like neighbours, and to about 0.03 electron. A positive imbalance makes Vzz more positive, but uneven p orbitals, which aren't counted, often outweigh it.", "At S, a coarser mesh of k-points may change the gradient by up to a quarter, or by 0.04 × 10²¹ V/m² where it is small."]}, "run_times": {"this_property": ["r²SCAN single point with electric field gradients (14 atoms, 9×9×9 k-mesh, spin-polarised): 22 s on 16 vCPUs (AMD EPYC).", "r²SCAN single point with electric field gradients (14 atoms, 7×7×7 k-mesh, spin-polarised): 43 s on 4 vCPUs (AMD EPYC).", "r²SCAN single point (14 atoms, 7×7×7 k-mesh, spin-polarised): 62 s on 4 vCPUs (AMD EPYC).", "Together these used 13 vCPU-minutes."]}}